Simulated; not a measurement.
{"title": "Selective deposition: a molecule's loss from a full layer of HBpin [pinacolborane] on bare Ru(0001), by heat", "notation": "A star marks what is bound to the surface. Where an atom or a bond is called the face's, it may be the layer's.", "scope": "Only a few sorts of loss were searched, and “the by-product” is whatever leaves the layer. The molecule's going back as it came isn't among them. What a scission leaves on the metal wasn't followed further. No other isomer of what leaves was searched.", "series": [{"series": "Selective deposition: a molecule's loss from a layer of HBpin [pinacolborane] on each surface, by heat", "what_changes": "the surface"}, {"series": "Selective deposition: a molecule's loss from a layer of each inhibitor on bare Ru(0001), by heat", "what_changes": "the inhibitor"}], "method": {"slab": "The slab was cut from the bulk crystal, with 4 atomic layers. The lowest 2 are held at the bulk's places. Its pattern was then repeated in a wider cell. It carries a layer of BC₆H₁₂O₂ from HBpin, held by B–Ru, C–Ru and O–Ru bonds (HBpin → BC₆H₁₂O₂* + ½ H₂), with 4 in the cell, or 2.5 per nm². Learned potentials proposed that packing, and it's full by our own criterion. For each sort of loss up to three molecules were tried, from the half that the potential finds better held (or the nearest pairs, for a disulfide), and the easiest is given. A weaker one may go sooner, and the last ones later. For this record DFT relaxed all but the 50 held atoms of the slab's 184 (Ru₁₀₀B₄C₂₄H₄₈O₈), in a periodic cell of 13.49 by 13.49 Å at 120° (1.57 nm²) that is 27.5 Å high.", "dft": "Plane-wave PAW DFT, with a cutoff of 540 eV (around which the plane waves fade out), a 2×2 mesh of k-points shifted from Γ by 0.5 and 0.5 of a step, Gaussian smearing of 0.2 eV and a dipole correction. Structures were converged on r²SCAN+rVV10's own forces, to 0.03 eV/Å unless a doubt says otherwise, by our optimiser, in which a learned potential only chooses the next point. Each energy is then a single point with a search for lower electronic states, magnetic ones included. The values in optB88-vdW, rev-vdW-DF2 and RPBE are such single points on r²SCAN+rVV10's structures, and not those methods' own minima or saddles. RPBE has no dispersion term, so can put a state that dispersion binds, as it does a large adsorbed molecule, far too high.", "search_for_reactions": "The sorts of reaction were chosen by rule, from the molecule's groups and the face's sites. Each was searched with the potential PET-MAD (PET-MAD-S 1.6, learned from r²SCAN without spin), with D3(BJ) added, from many conformers at a few sites of each kind, by climbing from half-made bonds and by driving them. DFT followed the likeliest paths of the likeliest sorts, going by their tops and by how firmly their products are held. A product is its own path's, and a lower one may lie at another site. A saddle has a negative curvature in DFT, and was followed down on both sides. No barrier was searched for between the layer and a path's own start. A lower path, or another reaction altogether, may exist.", "warnings": "The optimiser's points go through the program's interface for dynamics, which can warn of a trajectory's energy whenever the search jumps to an unrelated structure. A real change of electronic state at a given structure shows against its single point, and is then listed as a doubt.", "states": "All of these are r²SCAN+rVV10's, unless a key names another method. An atom's number is its place in the cell, and a bonded neighbour is any atom within about 1.3 times the sum of the covalent radii, which at a saddle can be a mere contact. Energies count from the surface before the step, with any arriving gas far away. An imaginary wavenumber is from DFT's curvature along a direction that the optimiser's model gave, so its size is a lower limit. The dipole is the whole cell's, and is positive where its positive end is on top. Lists of vibrations hold the other atoms still, and so can give a smaller imaginary one. Positions are those of the molecule and the atoms that hold it, with the vacuum along +z."}, "known_errors": ["This method's transition states missed our check against measurements: r²SCAN+rVV10 put 18 of 19, mostly of small molecules on silicon and metals, lower against the gas than experiments do, and was off by 0.38 eV on average (76% of their mean size, or 3.7 decades in a rate at 250 °C), and rev-vdW-DF2 by 0.30 eV (59%). A second check judged r²SCAN+rVV10's mean errors by pass marks that we fixed beforehand. Its measurements are mostly of small molecules, and its desorptions mostly of weakly bound ones, near 200 K. The 55 free-energy barriers to desorption from metals were 22% off, mostly too high, which passes, but is no better than guessing one value for all (rev-vdW-DF2 was 30% off, mostly too low, and misses). Without Au and Ag r²SCAN+rVV10's error is 32%, which would miss. The 31 on bare oxides and graphite were 18% off, which passes (rev-vdW-DF2 was 29% off, and misses). The 20 prefactors of desorption were 1.5 decades off, mostly too high, which only just passes, but is no better than guessing one value for all. The 16 free-energy barriers to a first reaction on metals were 26% off, mostly too low, which misses (rev-vdW-DF2 was 26% off, mostly too low, and misses). The 14 free-energy barriers to a layer's decomposition on metals were 51% off, mostly too high, which misses, and is no better than guessing one value for all (rev-vdW-DF2 was 50% off, and misses). The worst was four times too high, in a perfect layer that left its fragments no free site, and 3 more layers gave no value. The 10 chances that a precursor reacts at a collision were 4.2 decades off, too high in 8, which misses, and is no better than guessing one value for all (rev-vdW-DF2 was 4.0 decades off, too high in 8, and misses). About half of those references are our estimates from the dose that saturates a face, whereas the calculation is for its best site. The 12 chances that H₂ or CH₄ reacts at a collision with a metal were 1.6 decades off, too high in 12, which passes (rev-vdW-DF2 was 1.0 decades off, too high in 10, and passes). The 43 full layers' densities were 27% off, which misses. On metals the outcome was right for 42 of 43 molecules that react on heating, and 18 of 27 that leave whole, which misses. Another 5 of its slowest cases hadn't ended. No rate was checked for a precursor of Mo, Ru or Hf, on a native oxide, or for any precursor on a layer.", "Outside the rates, energies are electronic ones, extrapolated to no smearing, with no zero-point, thermal or entropy terms and no spin–orbit coupling. They hold for this slab and coverage, and the slab's size wasn't varied for this case.", "The layer is one small, perfect patch, and its neighbours' rearranging adds noise to every energy. A molecule beside a gap, a step or an earlier loss may go much sooner. One that has made further bonds to the face or to its neighbours, which this layer leaves out, may go much later.", "These are calculated steps on ideal slabs, and no forecast of whether or where a film grows, even where the methods agree. A rule that we built on such steps called 22 of 50 published cases of selective deposition rightly (44%), where always saying “no selectivity” gets 25."], "doubts": ["Some of these results are doubtful; see the notes after them."], "reactions": [{"sort": "B–H scission", "equation": "C₆H₁₂BO₂* → H* + C₆H₁₁BO₂*", "reacting_bonds": {"where_the_path's_search_began": "with the H brought to a Ru atom bonded to nine Ru, for the second molecule that was tried", "bonds_to_break": ["B122–H123"], "pairs_that_the_search_drew_together": ["H123–Ru76"]}, "outcome": "One saddle was found on the path.", "values": [{"quantity": "energy of the highest saddle, from the surface before it", "eV": {"r²SCAN+rVV10": 0.12, "optB88-vdW": 0.12, "rev-vdW-DF2": 0.12, "RPBE": 0.12}, "agreement": "The slab's 3 methods with dispersion agree on the sign, and span 0.00 eV, or 0% of r²SCAN+rVV10's value. RPBE, without dispersion, has the same sign as r²SCAN+rVV10."}, {"quantity": "reaction energy with all the products on the surface, from the surface before it", "eV": {"r²SCAN+rVV10": 0.01, "optB88-vdW": 0.01, "rev-vdW-DF2": -0.01, "RPBE": 0.0}, "agreement": "The slab's 3 methods with dispersion lie on both sides of zero, and span 0.02 eV."}], "states": [{"state": "the path's start", "is": "a minimum", "energy_eV": 0.0, "lengths_Å": {"B122–H123": 1.4, "H123–Ru76": 3.19}}, {"state": "the saddle", "is": "a saddle", "energy_eV": 0.12, "lengths_Å": {"B122–H123": 2.06, "H123–Ru76": 2.77}, "imaginary_wavenumber_per_cm": 348, "bonded_neighbours_Å": {"Ru76": "9 Ru at 2.54 to 2.72", "B122": "O124 1.42, O131 1.43, Ru80 2.09, Ru100 2.35", "H123": "Ru80 1.63"}, "bader_charges_e": {"Ru76": -0.01, "B122": 1.42, "H123": -0.18}, "work_function_eV": 3.03, "dipole_e_Å": 1.81}, {"state": "the path's end", "is": "a minimum", "energy_eV": 0.01, "lengths_Å": {"B122–H123": 2.57, "H123–Ru76": 1.97}, "bonded_neighbours_Å": {"Ru76": "H123 1.97, 9 Ru at 2.55 to 2.74", "B122": "O124 1.42, O131 1.43, Ru80 2.11, Ru100 2.34", "H123": "Ru80 1.78, Ru85 1.94, Ru76 1.97"}, "bader_charges_e": {"Ru76": 0.04, "B122": 1.36, "H123": -0.25}, "work_function_eV": 3.04, "dipole_e_Å": 1.81, "other_bonds_since_the_reactants": "Ru85–H123 formed"}], "vibrations_at_its_top": {"method": "r²SCAN+rVV10, harmonic, with imaginary wavenumbers written as negative", "moving_atoms": "HB", "zero_point_energy_less_the_reactants_eV": -0.07, "wavenumbers_per_cm": [1880, 907, 857, 465, 386, -351]}, "positions_Å": {"the saddle": "Ru76 12.10 0.78 12.28; Ru80 14.82 0.83 12.43; Ru100 16.23 -1.57 12.33; B122 14.82 -0.62 13.94; H123 14.28 1.37 13.88; O124 15.96 -1.18 14.57; O131 13.65 -1.23 14.49", "the path's end": "Ru76 12.10 0.77 12.30; Ru80 14.84 0.79 12.41; Ru85 13.44 3.09 12.30; Ru100 16.24 -1.58 12.32; B122 14.86 -0.64 13.96; H123 13.54 1.50 13.41; O124 15.98 -1.23 14.59; O131 13.67 -1.24 14.49"}}], "rates": {"about": "Rates are by transition-state theory, from each named method's energies on r²SCAN+rVV10's structures, with a value for each temperature. The spread is the range of the methods' logarithms. rev-vdW-DF2 and optB88-vdW are close kin, so their agreement shows little. Gases are ideal, with their translation, rigid rotation, symmetry number and spin. Calculated vibrations are r²SCAN+rVV10's harmonic ones, of the whole molecule and of the surface's light atoms that it engages. A small imaginary one counts as real, and any under 50 cm⁻¹ is raised to that. “At once” marks a constant over kT/h, about 10¹³ s⁻¹, where this theory fails and no spread is given. A reaction's rate is how fast an unreacted site is converted for good, if that were its only reaction. A product can fall back until its by-product leaves, or until a further step uses it up, which is assumed to take a second. Only the time that a site spends unreacted is counted, so a rate can exceed that step's. An H atom that splits off an arriving molecule on a metal is assumed not to return. Tunnelling, other conformers and a weakly bound molecule's free gliding are left out, so the spread isn't the whole error. These are single steps on an ideal face, and not rates of growth.", "celsius": [150, 250, 350, 450], "reactions": [{"equation": "C₆H₁₂BO₂* → H* + C₆H₁₁BO₂*", "note": "By r²SCAN+rVV10 at 150 °C its H could return within a second, so its rate holds only if that H is carried off.", "vibrations": "calculated", "over_its_transition_state": {"log10_prefactor_per_second_at_250_C": 13.6, "arrhenius_activation_energy_eV_at_250_C": {"r²SCAN+rVV10": 0.1, "rev-vdW-DF2": 0.09, "optB88-vdW": 0.09}, "log10_rate_constant_per_second": {"r²SCAN+rVV10": [12.4, 12.6, 12.8, 12.9], "rev-vdW-DF2": [12.5, 12.7, 12.8, 12.9], "optB88-vdW": [12.5, 12.7, 12.8, 12.9], "spread": [0.1, 0.1, 0.0, 0.0]}}, "log10_reverse_rate_constant_per_second": {"r²SCAN+rVV10": [11.9, 12.2, 12.4, 12.5], "rev-vdW-DF2": [11.7, 12.0, 12.2, 12.4], "optB88-vdW": [11.9, 12.2, 12.4, 12.5], "spread": [0.2, 0.2, 0.2, 0.1]}, "log10_rate_per_site_per_second": {"r²SCAN+rVV10": [12.3, 12.4, 12.6, 12.7], "rev-vdW-DF2": [12.4, 12.5, 12.6, 12.7], "optB88-vdW": [12.3, 12.5, 12.6, 12.7], "spread": [0.1, 0.1, 0.0, 0.0]}}]}, "notes_on_the_results": {"doubts": ["In C₆H₁₂BO₂* → H* + C₆H₁₁BO₂* nothing was followed to the gas. Its products lie where the path ended, which may be far above their lowest places. So the molecule may decompose nearly as fast as it crosses that top.", "These values are of a less likely isomer than the layer that was calculated later, which is a layer of BC₆H₁₂O₂ from HBpin, held by B–Ru and O–Ru bonds, with 4 in the cell."]}, "run_times": ["r²SCAN+rVV10 relaxation, with the learned potential PET-MAD choosing the steps, 2 runs (184 atoms): 261 to 534 s each on 16 vCPUs (AMD EPYC, Intel Xeon).", "r²SCAN+rVV10 single point, with a search for lower electronic states, 5 runs (184 atoms): 2,625 to 5,456 s each on 16 vCPUs (AMD EPYC, Intel Xeon).", "search for the step's paths with the learned potential PET-MAD and D3(BJ) (184 atoms): 1,360 s on 32 vCPUs (Intel Xeon).", "r²SCAN+rVV10 search for saddles and their ends in the DFT code, with the learned potential PET-MAD choosing the steps (184 atoms): 6,334 s on 16 vCPUs (Intel Xeon).", "rev-vdW-DF2 single point, with a search for lower electronic states (184 atoms): 2,602 s on 16 vCPUs (Intel Xeon).", "optB88-vdW single point, with a search for lower electronic states (184 atoms): 2,859 s on 16 vCPUs (Intel Xeon).", "RPBE single point, with a search for lower electronic states (184 atoms): 2,058 s on 16 vCPUs (Intel Xeon).", "rev-vdW-DF2 single points on 2 structures in the DFT code, with a search for lower electronic states (184 atoms): 5,272 s on 16 vCPUs (Intel Xeon).", "optB88-vdW single points on 2 structures in the DFT code, with a search for lower electronic states (184 atoms): 2,293 s on 16 vCPUs (Intel Xeon).", "RPBE single points on 2 structures in the DFT code, with a search for lower electronic states (184 atoms): 3,513 s on 16 vCPUs (Intel Xeon).", "r²SCAN+rVV10 force constants by finite differences in the DFT code, 3 runs (184 atoms): 1,440 to 4,563 s each on 16 vCPUs (AMD EPYC, Intel Xeon)."]}